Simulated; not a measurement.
{"formula": "HfV2", "space_group": "Fd-3m", "property": "formation and cohesive energy", "units": {"formation energy": "eV per atom", "cohesive energy": "eV per atom"}, "notes": ["The measured volume is a single paper's, mostly at room temperature, and other papers' can differ from it by 1 or 2%.", "These energies are for 0 K, without zero-point motion, and without spin–orbit coupling unless their method names it.", "The starting structure is a measured one from the Crystallography Open Database, with 6 atoms in the primitive cell.", "Each ground state has the lowest of a few collinear magnetic orders, which needn't be the real crystal's.", "A method without structure_from relaxed the crystal itself. Its time sums all of its runs on this crystal, with any search of magnetic orders. A method with structure_from starts from that ground state, whose runs its time leaves out, and so does one with relaxed_again_from, which then relaxes the crystal by its own method. Runs on elements and free atoms, which many crystals share, are mostly left out too. Machines differ, so like runs' times can differ severalfold. K-points are counted before symmetry."], "notes_on_several_methods": [{"methods": ["r²SCAN in our DFT code", "r²SCAN in VASP 6.6.1", "r²SCAN+rVV10", "r²SCAN+rVV10, corrected for spin–orbit coupling", "r²SCAN, corrected for spin–orbit coupling"], "note": "In tests, the formation energies of hafnium's oxides and nitrides differed by up to 0.07 eV per atom between programs that used the same functional."}], "calculated": {"learned potentials": [{"method": "MACE-MPA-0 (a learned potential that was trained on PBE), at its own relaxed structure and not DFT's", "program": "UPET 0.3.1; MACE 0.3.16; ASE 3.30", "values": {"formation energy": 0.039}, "vCPU_hours": 0.28, "longest_run": "The learned potentials MACE-MPA-0, PET-MAD, PET-OMat and PET-OMATPES, relaxation in each (24 atoms): 37 s on 4 vCPUs (AMD EPYC)", "time_is_shared_with": ["PET-OMATPES", "PET-OMat"]}, {"method": "PET-OMat (a learned potential that was trained on PBE), at its own relaxed structure and not DFT's", "program": "UPET 0.3.1; MACE 0.3.16; ASE 3.30", "qualified_as": {"formation energy": "in space group I4_1/amd"}, "values": {"formation energy": 0.021}, "vCPU_hours": 0.28, "longest_run": "The learned potentials MACE-MPA-0, PET-MAD, PET-OMat and PET-OMATPES, relaxation in each (24 atoms): 37 s on 4 vCPUs (AMD EPYC)", "time_is_shared_with": ["PET-OMATPES", "MACE-MPA-0"]}, {"method": "PET-OMATPES (a learned potential that was trained on r²SCAN), at its own relaxed structure and not DFT's", "program": "UPET 0.3.1; MACE 0.3.16; ASE 3.30", "qualified_as": {"formation energy": "in space group I4_1/amd"}, "values": {"formation energy": 0.051}, "vCPU_hours": 0.28, "longest_run": "The learned potentials MACE-MPA-0, PET-MAD, PET-OMat and PET-OMATPES, relaxation in each (24 atoms): 37 s on 4 vCPUs (AMD EPYC)", "time_is_shared_with": ["PET-OMat", "MACE-MPA-0"]}], "the local density approximation": [{"method": "LDA", "program": "our DFT code", "notes": ["Its PAW files were made for PBE, and in tests two programs' LDA formation energies typically differed by 0.01 eV per atom, and by 0.02 in oxides."], "values": {"formation energy": 0.028}, "volume_above_measured_percent": -10.0, "magnetic_order": "none", "vCPU_hours": 0.53, "longest_run": "Our DFT code, LDA single point (12 atoms, 216 k-points, spin-polarised, light settings): 2.2 min on 4 vCPUs (Intel Xeon)"}], "GGAs": [{"method": "AM05", "program": "VASP 6.6.1", "values": {"formation energy": 0.036}, "volume_above_measured_percent": -6.7, "magnetic_order": "none"}, {"method": "BLYP", "program": "our DFT code", "values": {"formation energy": 0.027}, "volume_above_measured_percent": -0.1, "magnetic_order": "none", "vCPU_hours": 0.66, "longest_run": "Our DFT code, BLYP single point (12 atoms, 216 k-points, spin-polarised, light settings): 3.2 min on 4 vCPUs (Intel Xeon)"}, {"method": "PBE", "program": "VASP 6.6.1", "values": {"formation energy": 0.036}, "volume_above_measured_percent": -2.8, "magnetic_order": "none"}, {"method": "PBE", "program": "our DFT code", "values": {"formation energy": 0.037}, "volume_above_measured_percent": -2.8, "magnetic_order": "none", "vCPU_hours": 0.57, "longest_run": "Our DFT code, PBE single point (12 atoms, 256 k-points, spin-polarised, light settings): 2.1 min on 4 vCPUs (Intel Xeon)"}, {"method": "PBEsol", "program": "our DFT code", "values": {"formation energy": 0.035}, "volume_above_measured_percent": -6.7, "magnetic_order": "none", "vCPU_hours": 0.53, "longest_run": "Our DFT code, PBEsol single point (12 atoms, 256 k-points, spin-polarised, light settings): 2.1 min on 4 vCPUs (Intel Xeon)"}, {"method": "PBEsol", "program": "VASP 6.6.1", "values": {"formation energy": 0.034}, "volume_above_measured_percent": -6.6, "magnetic_order": "none"}, {"method": "revPBE", "program": "our DFT code", "values": {"formation energy": 0.037}, "volume_above_measured_percent": -0.9, "magnetic_order": "ferromagnetic, undecided", "vCPU_hours": 0.74, "longest_run": "Our DFT code, revPBE single point (12 atoms, 256 k-points, spin-polarised, light settings): 3.2 min on 4 vCPUs (Intel Xeon)"}, {"method": "RPBE", "program": "our DFT code", "values": {"formation energy": 0.036}, "volume_above_measured_percent": -0.2, "magnetic_order": "ferromagnetic, undecided", "vCPU_hours": 0.68, "longest_run": "Our DFT code, RPBE single point (12 atoms, 256 k-points, spin-polarised, light settings): 2.5 min on 4 vCPUs (Intel Xeon)"}], "GGAs with dispersion forces": [{"method": "BEEF-vdW", "program": "VASP 6.6.1", "values": {"formation energy": 0.036}, "volume_above_measured_percent": -2.5, "magnetic_order": "none"}, {"method": "optB86b-vdW", "program": "VASP 6.6.1", "values": {"formation energy": 0.033}, "volume_above_measured_percent": -5.5, "magnetic_order": "none"}, {"method": "optB88-vdW", "program": "VASP 6.6.1", "values": {"formation energy": 0.029}, "volume_above_measured_percent": -4.4, "magnetic_order": "none"}, {"method": "PBE+D3", "program": "our DFT code", "values": {"formation energy": 0.061}, "volume_above_measured_percent": -6.7, "magnetic_order": "none", "vCPU_hours": 0.54, "longest_run": "Our DFT code, PBE+D3 single point (12 atoms, 256 k-points, spin-polarised, light settings): 2.2 min on 4 vCPUs (Intel Xeon)"}, {"method": "rev-vdW-DF2", "program": "VASP 6.6.1", "values": {"formation energy": 0.032}, "volume_above_measured_percent": -5.3, "magnetic_order": "none"}, {"method": "revPBE+D3", "program": "our DFT code", "values": {"formation energy": 0.096}, "volume_above_measured_percent": -8.3, "magnetic_order": "none", "vCPU_hours": 0.49, "longest_run": "Our DFT code, revPBE+D3 single point (12 atoms, 216 k-points, spin-polarised, light settings): 2.5 min on 4 vCPUs (Intel Xeon)"}, {"method": "rVV10", "program": "VASP 6.6.1", "values": {"formation energy": 0.04}, "volume_above_measured_percent": -1.7, "magnetic_order": "none"}, {"method": "vdW-DF-cx", "program": "VASP 6.6.1", "values": {"formation energy": 0.033}, "volume_above_measured_percent": -6.5, "magnetic_order": "none"}, {"method": "vdW-DF2", "program": "VASP 6.6.1", "values": {"formation energy": 0.032}, "volume_above_measured_percent": 1.7, "magnetic_order": "none"}, {"method": "vdW-DF3-opt2", "program": "VASP 6.6.1", "values": {"formation energy": 0.031}, "volume_above_measured_percent": -5.7, "magnetic_order": "none"}, {"method": "BEEF-vdW, with its ensemble's spread", "program": "VASP 6.6.1", "relaxed_again_from": "r²SCAN", "uncertainty_of_the_calculation": {"formation energy": 0.01}, "values": {"formation energy": 0.033}}], "meta-GGAs": [{"method": "LAK", "program": "VASP 6.6.1", "values": {"formation energy": 0.017}, "volume_above_measured_percent": 5.9, "magnetic_order": "antiferromagnetic", "notes_on_the_results": {"notes": ["Its formation energy is from hcp Hf (space group P6_3/mmc) and bcc V (space group Im-3m, antiferromagnetic in LAK, unlike the real metal)."]}}, {"method": "MS2", "program": "VASP 6.6.1", "notes": ["In our tests on magnetic metals, MS2's runs in VASP on one structure settled in states up to 0.17 eV per atom apart."], "values": {"formation energy": 0.053}, "volume_above_measured_percent": -4.8, "magnetic_order": "antiferromagnetic, undecided"}, {"method": "revTPSS", "program": "VASP 6.6.1", "notes": ["In our tests this functional took one or more elements, which it isn't run on, to energies that seem too low by over 0.1 eV per atom. A compound could do the same."], "values": {"formation energy": 0.04}, "volume_above_measured_percent": -5.7, "magnetic_order": "none"}, {"method": "r²SCAN", "program": "our DFT code", "values": {"formation energy": 0.029, "cohesive energy": 5.21}, "volume_above_measured_percent": -0.2, "magnetic_order": "antiferromagnetic", "vCPU_hours": 4.7, "H100_GPU_hours": 0.0042, "longest_run": "Our DFT code, r²SCAN relaxation (12 atoms, 245 k-points, spin-polarised, 9 steps): 4.8 min on 16 vCPUs (Intel Xeon)"}, {"method": "r²SCAN", "program": "VASP 6.6.1", "values": {"formation energy": 0.025, "cohesive energy": 5.22}, "volume_above_measured_percent": -0.3, "magnetic_order": "antiferromagnetic"}, {"method": "r²SCAN", "program": "ABINIT 10.8.3", "values": {"formation energy": 0.025}, "volume_above_measured_percent": 0.1, "magnetic_order": "antiferromagnetic"}, {"method": "r²SCAN+D3", "program": "our DFT code", "values": {"formation energy": 0.058}, "volume_above_measured_percent": -2.9, "magnetic_order": "ferrimagnetic, undecided", "vCPU_hours": 3.9, "longest_run": "Our DFT code, r²SCAN+D3 single point (12 atoms, 216 k-points, spin-polarised, light settings): 2.8 min on 4 vCPUs (Intel Xeon)", "notes_on_the_results": {"notes": ["Its ground state is ferrimagnetic by opposed spins, unequal in size or number, on sites that are all alike in the starting structure."]}}, {"method": "r²SCAN+D4", "program": "our DFT code", "values": {"formation energy": 0.038}, "volume_above_measured_percent": -0.8, "magnetic_order": "antiferromagnetic", "vCPU_hours": 5.4, "longest_run": "Our DFT code, r²SCAN+D4 single point (12 atoms, 216 k-points, spin-polarised, light settings): 3.9 min on 4 vCPUs (Intel Xeon)"}, {"method": "r²SCAN+rVV10", "program": "our DFT code", "values": {"formation energy": 0.034, "cohesive energy": 5.48}, "volume_above_measured_percent": -1.3, "magnetic_order": "ferrimagnetic", "vCPU_hours": 9.2, "longest_run": "Our DFT code, r²SCAN+rVV10 relaxation (12 atoms, 245 k-points, spin-polarised, 17 steps): 8.8 min on 16 vCPUs (Intel Xeon)", "notes_on_the_results": {"notes": ["Its relaxed structure has space group I4_122, to within 0.1 Å.", "Its ground state is ferrimagnetic by opposed spins, unequal in size or number, on sites that are all alike in the starting structure."]}}, {"method": "SCAN", "program": "VASP 6.6.1", "values": {"formation energy": 0.032}, "volume_above_measured_percent": -2.8, "magnetic_order": "antiferromagnetic", "notes_on_the_results": {"notes": ["Its formation energy is from hcp Hf (space group P6_3/mmc) and bcc V (space group Im-3m, ferromagnetic in SCAN, unlike the real metal)."]}}, {"method": "r²SCAN+rVV10, corrected for spin–orbit coupling", "program": "our DFT code", "structure_from": "r²SCAN+rVV10", "spin_orbit_shift_from": {"formation energy": "r²SCAN+rVV10+SOC in our DFT code", "cohesive energy": "r²SCAN+rVV10+SOC in our DFT code"}, "values": {"formation energy": 0.028, "cohesive energy": 5.35}, "vCPU_hours": 0.95, "longest_run": "Our DFT code, r²SCAN+rVV10+SOC single point with density of states (12 atoms, 108 k-points, 864-point k-mesh for the density of states): 3.6 min on 16 vCPUs (AMD EPYC)", "notes_on_the_results": {"notes": ["Its relaxed structure has space group I4_122, to within 0.1 Å.", "Its ground state is ferrimagnetic by opposed spins, unequal in size or number, on sites that are all alike in the starting structure."]}}, {"method": "r²SCAN, corrected for spin–orbit coupling", "program": "our DFT code", "structure_from": "r²SCAN", "spin_orbit_shift_from": {"formation energy": "r²SCAN+SOC in our DFT code", "cohesive energy": "r²SCAN+SOC in our DFT code"}, "values": {"formation energy": 0.024, "cohesive energy": 5.07}, "vCPU_hours": 0.96, "longest_run": "Our DFT code, r²SCAN+SOC single point with density of states (12 atoms, 108 k-points, 864-point k-mesh for the density of states): 3.6 min on 16 vCPUs (Intel Xeon)"}], "hybrid functionals": [{"method": "B3LYP", "program": "our DFT code", "values": {"formation energy": -0.07}, "volume_above_measured_percent": 4.8, "magnetic_order": "antiferromagnetic", "vCPU_hours": 47, "H100_GPU_hours": 0.0042, "longest_run": "Our DFT code, B3LYP relaxation (12 atoms, 64 k-points, spin-polarised, 8 steps): 29 min on 16 vCPUs (AMD EPYC)", "notes_on_the_results": {"notes": ["Its formation energy is from hcp Hf (space group P6_3/mmc) and bcc V (space group Im-3m, ferromagnetic in the lowest state that our search found in B3LYP, unlike the real metal)."]}}, {"method": "HSE06", "program": "our DFT code", "values": {"formation energy": -0.113}, "volume_above_measured_percent": 3.7, "magnetic_order": "antiferromagnetic", "vCPU_hours": 22, "H100_GPU_hours": 0.0042, "longest_run": "Our DFT code, HSE06 relaxation (12 atoms, 64 k-points, spin-polarised, 6 steps): 34 min on 16 vCPUs (AMD EPYC)", "notes_on_the_results": {"notes": ["Its formation energy is from hcp Hf (space group P6_3/mmc) and bcc V (space group Im-3m, ferromagnetic in the lowest state that our search found in HSE06, unlike the real metal; the moments lower it by about 35 meV per atom)."]}}, {"method": "HSE06+D3", "program": "our DFT code", "values": {"formation energy": -0.036}, "volume_above_measured_percent": -2.6, "magnetic_order": "antiferromagnetic", "vCPU_hours": 20, "longest_run": "Our DFT code, HSE06+D3 relaxation (12 atoms, 64 k-points, spin-polarised, 7 steps): 26 min on 16 vCPUs (AMD EPYC)", "notes_on_the_results": {"notes": ["Its formation energy is from hcp Hf (space group P6_3/mmc) and bcc V (space group Im-3m, ferromagnetic in the lowest state that our search found in HSE06+D3, unlike the real metal; the moments lower it by about 35 meV per atom)."]}}, {"method": "HSEsol", "program": "our DFT code", "values": {"formation energy": -0.058}, "volume_above_measured_percent": -0.1, "magnetic_order": "antiferromagnetic", "vCPU_hours": 17, "H100_GPU_hours": 0.0042, "longest_run": "Our DFT code, HSEsol relaxation (12 atoms, 64 k-points, spin-polarised, 9 steps): 23 min on 16 vCPUs (AMD EPYC)", "notes_on_the_results": {"notes": ["Its formation energy is from hcp Hf (space group P6_3/mmc) and bcc V (space group Im-3m, ferromagnetic in the lowest state that our search found in HSEsol, unlike the real metal)."]}}, {"method": "PBE0", "program": "our DFT code", "values": {"formation energy": -0.139}, "volume_above_measured_percent": 3.8, "magnetic_order": "antiferromagnetic", "vCPU_hours": 29, "H100_GPU_hours": 0.0042, "longest_run": "Our DFT code, PBE0 relaxation (12 atoms, 64 k-points, spin-polarised, 8 steps): 33 min on 16 vCPUs (AMD EPYC)", "notes_on_the_results": {"notes": ["Its formation energy is from hcp Hf (space group P6_3/mmc) and bcc V (space group Im-3m, ferromagnetic in the lowest state that our search found in PBE0, unlike the real metal)."]}}, {"method": "r²SCAN0", "program": "our DFT code", "values": {"formation energy": -0.27}, "volume_above_measured_percent": 5.6, "magnetic_order": "antiferromagnetic", "vCPU_hours": 24, "H100_GPU_hours": 0.0042, "longest_run": "Our DFT code, r²SCAN0 single point (12 atoms, 64 k-points, spin-polarised): 27 min on 16 vCPUs (Intel Xeon)", "notes_on_the_results": {"notes": ["Its formation energy is from hcp Hf (space group P6_3/mmc) and bcc V (space group Im-3m, ferromagnetic in the lowest state that our search found in r²SCAN0, unlike the real metal)."]}}, {"method": "r²SCANh", "program": "our DFT code", "values": {"formation energy": -0.063}, "volume_above_measured_percent": 2.5, "magnetic_order": "antiferromagnetic", "vCPU_hours": 16, "H100_GPU_hours": 0.0042, "longest_run": "Our DFT code, r²SCANh relaxation (12 atoms, 64 k-points, spin-polarised, 6 steps): 14 min on 16 vCPUs (Intel Xeon)", "notes_on_the_results": {"notes": ["Its formation energy is from hcp Hf (space group P6_3/mmc) and bcc V (space group Im-3m, ferromagnetic in the lowest state that our search found in r²SCANh, unlike the real metal)."]}}, {"method": "HSE06, corrected for spin–orbit coupling", "program": "our DFT code", "structure_from": "HSE06", "spin_orbit_shift_from": {"formation energy": "r²SCAN+SOC in our DFT code"}, "values": {"formation energy": -0.115}, "vCPU_hours": 0.91, "longest_run": "Our DFT code, r²SCAN+SOC single point with density of states (12 atoms, 5×5×5 k-mesh, 10×10×10 k-mesh for the density of states): 3.4 min on 16 vCPUs (AMD EPYC)", "notes_on_the_results": {"notes": ["Its formation energy is from hcp Hf (space group P6_3/mmc) and bcc V (space group Im-3m, ferromagnetic in the lowest state that our search found in HSE06, unlike the real metal; the moments lower it by about 35 meV per atom)."]}}], "the RPA": [{"method": "RPA", "program": "VASP 6.6.1", "structure_from": "r²SCAN", "magnetic_order_of_its_ground_state": "antiferromagnetic", "uncertainty_of_the_calculation": {"formation energy": 0.05}, "notes": ["In our two tests on magnetic alloys the RPA was no surer than r²SCAN.", "The RPA's orbitals, r²SCAN's and not PBEsol's, were chosen here partly because they matched measured energies and volumes slightly better, in tests that may have included this crystal."], "values": {"formation energy": 0.12}}]}, "without_a_value": [{"methods": ["PBE+U in our DFT code"], "why": "Our set-up doesn't run it: PBE+U's Hubbard U and elements' energies were fitted to oxides, and don't hold in an alloy."}, {"methods": ["r²SCAN-L in VASP"], "why": "It gave no result. The electrons did not reach self-consistency."}, {"methods": ["OFR2 in VASP"], "why": "It gave no result. The electrons settled in another state when the bands were calculated."}, {"methods": ["AFQMC on cohesion, on r²SCAN in our DFT code"], "why": "Our set-up doesn't run it: AFQMC isn't set up for Hf, for want of an atomic dataset with which its Hartree–Fock and RPA parts are known to be sound."}, {"methods": ["diffusion Monte Carlo on cohesion, on r²SCAN in our DFT code"], "why": "Our set-up doesn't run it: This tool has no energy for a free atom of Hf."}], "notes_on_the_results": {"notes_on_several_methods": [{"methods": ["BEEF-vdW, with its ensemble's spread", "LAK", "r²SCAN", "r²SCAN+D4", "SCAN", "r²SCAN, corrected for spin–orbit coupling", "RPA"], "note": "Its relaxed structure has space group I4_1/amd, to within 0.1 Å."}, {"methods": ["B3LYP", "HSE06", "HSE06+D3", "HSEsol", "PBE0", "r²SCAN0", "r²SCANh", "HSE06, corrected for spin–orbit coupling"], "note": "Its relaxed structure has space group I4_1/amd."}]}}